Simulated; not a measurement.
{"formula": "C9H7BrCuN3O2", "space_group": "P-1", "property": "magnetic ground state among collinear orders", "method": {"name": "r²SCAN+rVV10", "program": "dft", "known_error": "On insulators without a U in our tests, it told rightly whether a magnet has a net moment or is an antiferromagnet in 124 of 135, missed measured ordered moments by 0.4 μB on average, and gave an order to 9 of 22 that really have none. Its competing phases and elements may have used one too. Put on one zero, their energies agreed within 0.13 meV per atom in nine of ten, but about one magnetic run in fifty ended in another state."}, "notes": ["r²SCAN binds monovalent Cu in halides too weakly against divalent Cu and the metal, by 0.3 to 0.5 eV for each Cu atom in our tests against measurement. So it makes the real CuCl, CuBr and CuI unstable, and halides with less Cu too stable.", "r²SCAN+rVV10 puts Cu's and Ag's filled d levels too high, so such a compound's gap is typically 0.6 to 1.1 eV too narrow, and can close."], "caution": "Some of these results are doubtful; see the notes after them.", "values": {"magnetic_order": "none", "kind_of_order_is_decided_in_this_method": true, "net_moment_μB_per_formula_unit": 0.0}, "structure": {"cell": {"a": 3.817, "b": 6.545, "c": 18.877, "alpha": 93.52, "beta": 91.83, "gamma": 96.35}, "sites": [["Cu", "2i", 0.1232, 0.198, 0.0222], ["C", "2i", -0.0036, 0.9107, 0.8284], ["C", "2i", 0.1529, 0.6196, 0.8501], ["C", "2i", 0.2036, 0.8342, 0.4307], ["C", "2i", 0.474, 0.3469, 0.746], ["C", "2i", 0.3789, 0.5392, 0.7302], ["C", "2i", 0.442, 0.5116, 0.3894], ["C", "2i", 0.3482, 0.7053, 0.3745], ["C", "2i", 0.6106, 0.2255, 0.6935], ["C", "2i", 0.4215, 0.6113, 0.6627], ["O", "2i", 0.1733, 0.78, 0.492], ["O", "2i", 0.1117, 0.0097, 0.4103], ["N", "2i", -0.0023, 0.2254, 0.1198], ["N", "2i", 0.1303, 0.8487, 0.7688], ["N", "2i", 0.2309, 0.6619, 0.783], ["H", "2i", 0.1113, 0.9444, 0.1639], ["H", "2i", 0.2106, 0.4835, 0.8757], ["H", "2i", 0.0076, 0.0892, 0.4509], ["H", "2i", 0.4416, 0.2914, 0.7986], ["H", "2i", 0.4072, 0.4571, 0.442], ["H", "2i", 0.6843, 0.0757, 0.7049], ["H", "2i", 0.345, 0.7605, 0.6516], ["Br", "2i", 0.4027, 0.7583, 0.053]], "relaxed_in": "r²SCAN+rVV10", "starting_structure": "a measured one from the Crystallography Open Database"}, "ground_state": {"method": "r²SCAN+rVV10", "program": "dft", "energy_above_hull_meV_per_atom": 228}, "notes_on_the_results": {"notes": ["The crystal's relaxation moved far from the starting structure.", "Its volume ends 10% smaller and its cell's b ends 13% shorter than in the measured structure from which it began. The calculation leaves out thermal and zero-point expansion.", "No moments survive from a start with parallel spins."]}}